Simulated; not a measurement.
{"formula": "SrAgAsO4", "space_group": "Cmcm", "property": "point defect", "of": {"defect": "interstitial As"}, "method": {"name": "r²SCAN supercell at one k-point, searched from several starting structures in PBEsol, corrected for its size, and set against HSE06's band edges", "program": "VASP 6.6.1, with our DFT code for the band edges and the permittivity, and pydefect 0.10.1 for the correction"}, "notes": ["Charges from +3 to −1 were calculated, in a supercell of 84 atoms whose images lie 9.7 Å apart. There, at one mean-value k-point, away from Γ, VASP relaxed 18 defect structures with PBEsol, and then, with r²SCAN, the best at each charge that the defect held. A relaxation stops, often at its first step in the second functional, once it is predicted to gain under 4 meV more in the first or 8 meV in the second, and that gain is counted. One that runs out of steps may have up to 50 meV left. The size correction (after Kumagai and Oba) uses a static permittivity of 7.4 to 13.7 by axis.", "Each charge's spin was chosen at a k-point that splits degenerate levels, and in PBEsol unless another came close there, so a higher one may be the true one. Only its likeliest places were calculated, so a lower one may have been missed. Only the nearest neighbours are listed, so longer bonds may be left out.", "The remaining notes are on the crystal's structure and ground state.", "r²SCAN puts Cu's and Ag's filled d levels too high, so such a compound's gap is typically 0.8 to 1.5 eV too narrow, and can close."], "caution": "Some of these results are doubtful; see the notes after them.", "structure": {"cell": {"a": 6.1, "b": 9.677, "c": 7.206}, "sites": [["Ag", "4c", 0, 0.3146, 0.25], ["Sr", "4a", 0, 0, 0], ["As", "4c", 0, 0.647, 0.25], ["O", "8f", 0, 0.2521, 0.5593], ["O", "8g", 0.2231, 0.541, 0.25]], "relaxed_in": "r²SCAN", "starting_structure": "a calculated one, made by putting other elements into a structure from the Materials Project or the Crystallography Open Database and relaxing it with the learned potential PET-OMat"}, "values": {"stable_charges": null, "transition_levels": null, "formation_energy_with_fermi_level_at_valence_band_top_eV": null, "formation_energy_with_fermi_level_in_mid_gap_eV": null}, "ground_state": {"method": "r²SCAN", "program": "our DFT code", "energy_above_hull_meV_per_atom": 37, "magnetic_order": "none"}, "notes_on_the_results": {"notes": ["The band edges are HSE06's, by our DFT code, 3.1 eV apart. Aligned by the mean electrostatic potential, HSE06's valence-band top lies 0.83 eV below r²SCAN's, and its conduction-band bottom 0.41 eV above r²SCAN's, whose gap is 1.88 eV with the supercell's settings. Unless it is said below, a deep level stays put while those edges move, so its depth changes by that edge's shift.", "The defect's levels aren't settled, since at a charge of +3, +1 and 0 the whole cell rearranged. Started from the same rearrangement, the perfect supercell gains nothing that matters in PBEsol, so the rearrangement is the defect's own, and reaches too far for this cell.", "The study goes on without counting those runs of the defect, so none of the numbers below is settled. That leaves no calculated state at a charge of +3, +1 and 0, though one there may be stable. It may lie far lower, so any formation energy below may be far too high, and any charge beyond those that were calculated is a guess. As the Fermi level rises through the gap, the defect's charge goes from +2 to +1, then 0. (+2/+1) isn't settled: at a charge of +1, a state that holds its electron may be missing. (+1/0) isn't settled: at a charge of +1, a state that holds its electron may be missing. It isn't known whether the defect can turn negative.", "At a charge of +2, with one unpaired electron and 79% of the atoms' spin on three O, one As and one Ag, it has 3 O at 1.77 to 1.87 Å, and 3 O atoms have moved 0.8 to 1.1 Å off their sites.", "Formation energy, not settled: 5.38 eV with the Fermi level in mid-gap (2.26 eV at the valence-band top and 8.23 eV or less at the conduction-band bottom), with a chemical potential, counted from the element at 0 K, of −2.89 eV for As, in equilibrium with elemental Ag, solid Sr₃(AsO₄)₂ from the Materials Project, solid Ag₃AsO₄ (structure by analogy) and solid SrAs₂O₆ from the Materials Project. By these energies the crystal can't form from O₂ at 1000 K and 1 bar (−1.10 eV for O), so, of the growths that its competing phases allow, the one that needs the least of that gas is taken, whether or not it is the best. These energies put the crystal 37 meV per atom above its competing phases of other formulas, so it is taken as level with them, which narrows the chemical potentials' range or fixes them.", "At a charge of +3, +1, 0 and −1 at least one starting structure didn't settle, or rearranged the whole cell, and is left out.", "These further numbers aren't settled. States at a charge of +3, +1 and 0 aren't counted, since the whole cell rearranged. If they are counted, then by r²SCAN's own states, at +3, +2, +1 and 0, the metastable (+2/+1) lies 0.51 eV above the valence-band top, (+3/+1) lies 1.26 eV above the valence-band top and (+1/0) lies 0.54 eV below the conduction-band bottom. The formation energy in mid-gap is then 4.33 eV, under the conditions of growth that favour the defect most."], "on_the_method": {"known_error": "This sort of defect wasn't checked systematically, but donors' levels deeper than 0.1 eV were 0.4 eV from measured ones on average, and anion vacancies' 0.6 eV; formation energies were 0.5 eV off for Schottky and Frenkel pairs, nearly all in halides, and a like calculation of neutral oxygen vacancies was 0.8 eV off."}}, "run_times": {"this_property": ["Our DFT code, r²SCAN single point (14 atoms, 48 k-points): 7 s on 4 vCPUs (Intel Xeon).", "Our DFT code, HSE06 single point with band energies (14 atoms, 48 k-points, bands at 3 k-points): 52 s on 16 vCPUs (AMD EPYC).", "Our DFT code, r²SCAN single point with band energies (14 atoms, 90 k-points, bands at 4 k-points): 12 s on 4 vCPUs (Intel Xeon).", "Our DFT code, r²SCAN DFPT Γ-point phonons, permittivity and Born charges with their ground state (14 atoms, 72 k-points, further k-points of its own for the field's response): 6.0 min on 4 vCPUs (AMD EPYC 7R43).", "pydefect, finite-size charge corrections, 21 runs: 2 to 4 s each on 4 vCPUs (AMD EPYC), summing to 54 s.", "Its runs, timed or not, include those on the perfect crystal, and any on an element, but not those behind its hull of competing phases."]}}